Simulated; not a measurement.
{"property": "capture of carriers at a defect's level", "host": "wurtzite GaN", "formula": "GaN", "space_group": "P6_3mc", "defect": "Be on a site of Ga next to Zn on a site of Ga", "symbol": "Be_Ga–Zn_Ga", "level": "(0/-1)", "series": ["Capture at the levels of Be_Ga–Zn_Ga in wurtzite GaN", "Capture at the (0/-1) level of Be_Ga in wurtzite GaN, alone and with a neighbouring defect", "Capture at the (0/-1) level of Zn_Ga in wurtzite GaN, alone and with a neighbouring defect"], "method": "Every value is calculated by DFT, and not measured, in our plane-wave PAW DFT code. Each is under its method's name: the screened hybrid HSE06; DD-r²SCAN, which is r²SCAN with a share of 1/ε∞ = 0.184 of unscreened exact exchange; the middle-range hybrid HISS; or plain r²SCAN, whose gap is too narrow. The cell has 156 sites, on r²SCAN's lattice, with one mean-value k-point and smooth cutoffs centred on 480 eV (HSE06 and HISS) and 510 eV (DD-r²SCAN and r²SCAN). Each charge's start came from a search of many sites, shapes and spins in r²SCAN and HSE06, on an earlier build. HSE06 relaxed those starts. To find two states that a downhill path joins, one charge's structure is then given the other charge and relaxed. Each method relaxed both states at those spins, and followed each along the line through the minima, with closed shells kept unpolarised. Lower electronic states were searched for at both minima's structures, and not at the other points. The points take a looser SCF tolerance than the default, which moved a test's energy by under 0.2 meV. Where the carrier leaves its orbital on the defect, the difference of the two curves is extended as a straight line. Levels have Kumagai and Oba's correction (Phys. Rev. B 89, 195205), and count from that method's own band edges. The ions beyond the cell are added, as a second vibration that a point charge displaces, to the relaxation energies, Huang–Rhys factors, light, barriers and cross-sections. Cross-sections follow Alkauskas, Yan and Van de Walle (Phys. Rev. B 90, 075202), on each method's anharmonic curves. All take HSE06's electron–phonon coupling with the bands within 26 meV of the edge, uncorrected for the cell's charge, and a point charge's Sommerfeld factor at HSE06's harmonic mean mass. That analysis is by our own code. There is no spin–orbit coupling, dispersion term, vibrational entropy or narrowing of the gap by vibrations.", "lab_check": {"result": "This kind missed most of the marks that were set before it was compared with measurements. Only its levels passed. The figures are HSE06's, mostly for Si, Ge and GaN, and no gate oxide or silicon nitride was checked.", "levels": "Passed in HSE06 and DD-r²SCAN, and missed in the other two. 55 of 57 were found, and missed by 0.13 eV on average (10% of the gap), and by up to 0.67. DD-r²SCAN's missed by 0.13, HISS's by 0.18 and r²SCAN's by 0.28. Differences within a host missed by 0.14 eV, which is 90% of their mean size, though those over 0.2 eV had the right sign in 93% of pairs. The only three in oxides (Ga₂O₃ and ZnO) were all about 0.4 eV too shallow (34 to 71% of their depth). HSE06's gaps of GaN and AlN are 8% too narrow, and the other hybrids' 5 to 16% too wide. Oxides' gaps may be further off.", "relaxation_energies": "Missed. 20 were too large by 0.17 eV on average (53% of the measured mean), as an offset and not a factor, and the other hybrids' were larger still. In GaN about 0.07 eV of that comes from how the measured ones are defined. Changes within a host were good to 28%, and those over 0.1 eV had the right sign in 96% of pairs. Ten phonon energies were 37% too low, largely as they leave out the ions beyond the cell.", "light": "Missed. All 16 energies were too low, by 0.45 eV on average (17%; DD-r²SCAN's missed by 12% and HISS's by 11%) and by up to 1.3 in ZnO, though changes over 0.2 eV within a host all had the right sign. Ten widths in GaN were within 11% on average, but their order was unreliable.", "cross_sections": "Missed badly. 30 of 44 got a value. The 16 that release under three times their relaxation energy were off by a median factor of 10, and by up to 10⁵. The other 14 were off by a median factor of about 6,000, and by up to 10¹⁰ or more, nearly all too low, as were all 7 at attractive centres.", "barriers": "Missed. The cross-sections' own had a value for only 11, which missed by 0.02 eV on average, or as much as their size. Of the 16 classical barriers on the curves, 8 were under 0.1 eV, and the rest were 0.12 to 2.3 eV. So a high barrier or a small cross-section here doesn't show that the real capture is slow."}, "known_error": "A random sample, of 69 levels of 25 defects, was repeated in HSE06 in a cell about twice as large, at one k-point. In gaps over 2 eV the levels moved by 0.3% of the gap on average, the relaxation energies by 1.5% of their mean and the barriers by 5% of theirs. In narrower gaps those were 1.3%, 7% and 27%, the last mostly in a few cases. Cross-sections typically moved under twofold, but at worst by over 10⁵ (in Ge). By the later, fuller set of those repeats, about one in nine distances between the minima, and one in seven Huang–Rhys factors, moved by 10% or more. Searching 26 crossings in all coordinates changed their barriers by about 20% of their mean, and lowered 5 by over 0.1 eV. In a small cell, VASP's HSE06 repeated 172 sums of the two relaxation energies to 0.3% of their mean in the wider gaps, and to 0.5% in the narrower. In one more it ended in another electronic state, and was 55% higher. A barrier that rests on an extended curve is rough. Searching 61 defects again, with three times the random moves, found a lower state at 7 of their 183 stable charges (4%).", "definitions": "Q is the mass-weighted distance along the straight line from the higher charge's minimum (x = 0) to the lower's (x = 1). A charge's relaxation energy is its energy at the other's structure above its own minimum. Its phonon energy is from the cell's curvature along Q about that minimum, and its Huang–Rhys factor counts the phonons in its relaxation. A barrier on the curves is the least classical energy at which the two states meet, with the carrier at its band's edge. Tunnelling or a crossing off the line can make a real activation energy far lower, and a repulsive centre's field adds to it. Marcus's is (released − λ)²/4λ, for the mean relaxation energy λ, where the two are within twofold. A capture is inverted if it releases more than the final charge's relaxation energy. Light's energies are vertical ones, between the level and that band's edge. They're given where they lie in the gap and both charges keep the carrier on the defect, and don't show that it glows. A width is at half height, for a Gaussian. It takes one vibration along the line for all those in the cell, and so is narrower than they would give wherever soft and stiff ones both take part. A cross-section is for direct capture by many phonons alone, into one final structure, and is the coefficient over √(3kT/m), with the density-of-states mass. It leaves out capture through excited or hydrogen-like states, other vibrations, Auger capture and light, so a real one can be far larger. The carrier is taken to be in its band, though many oxides trap holes by themselves. A host's atom between the sites, with an empty site beside it, has sometimes just swung aside by about 1 Å, with its bonds whole. A small v is a vacancy.", "notes_with_values_in_HSE06_unless_they_name_another_method": ["Some of these results are doubtful; see the notes after them."], "band_gap_eV": {"HSE06": 3.21, "DD-r²SCAN": 3.69, "HISS": 4.06, "r²SCAN": 2.36}, "level_above_valence_band_eV": {"HSE06": 0.41, "DD-r²SCAN": 0.39, "HISS": 0.7, "r²SCAN": -0.46}, "distance_between_the_minima_u½Å": {"HSE06": 5.26, "DD-r²SCAN": 5.24, "HISS": 5.38, "r²SCAN": 5.49}, "longest_move_of_an_atom_Å": {"HSE06": 0.71, "DD-r²SCAN": 0.71, "HISS": 0.75, "r²SCAN": 0.67}, "part_of_each_relaxation_energy_from_ions_beyond_the_cell_eV": 0.14, "states": [{"charge": 0, "net_spin_μB": 0, "structure_in_HSE06": "One Be lies on a 4-fold site of Ga, with 4 N at 1.70 to 1.75 Å. One Zn lies on a 4-fold site of Ga, with 3 N at 1.94 to 1.96 Å. Those two atoms are 3.38 Å apart. Of the host's other atoms, these have drawn together: N–N from 3.18 to 1.59 Å. Of the host's other atoms, these have drawn apart: N–Ga from 1.95 to 2.97 Å.", "relaxation_energy_eV": {"HSE06": 0.7, "DD-r²SCAN": 0.6, "HISS": 1.33}, "phonon_energy_meV": {"HSE06": 56, "DD-r²SCAN": 52, "HISS": 61}, "Huang_Rhys_factor": {"HSE06": 11.0, "DD-r²SCAN": 10.0, "HISS": 21.0}}, {"charge": -1, "net_spin_μB": 1, "structure_in_HSE06": "One Be lies on a 4-fold site of Ga, with 4 N at 1.80 to 1.83 Å. One Zn lies on a 4-fold site of Ga, with 4 N at 1.97 to 2.30 Å. Those two atoms are 3.31 Å apart.", "relaxation_is_a_rough_one_from_an_extended_curve_in": "HSE06", "relaxation_energy_eV": {"HSE06": 3.56, "DD-r²SCAN": 3.57, "HISS": 3.7}, "phonon_energy_meV": {"HSE06": 52, "DD-r²SCAN": 54, "HISS": 57}, "Huang_Rhys_factor": {"HSE06": 67.0, "DD-r²SCAN": 66.0, "HISS": 64.0}}], "electron_capture": {"reaction": "Be_Ga–Zn_Ga(0) + e⁻ → Be_Ga–Zn_Ga(-1)", "centre": "neutral", "energy_released_eV": {"HSE06": 2.8, "DD-r²SCAN": 3.3, "HISS": 3.36, "r²SCAN": 2.83}, "barrier_rests_on_an_extended_curve_in": "HSE06, DD-r²SCAN and HISS", "barrier_on_the_curves_eV": {"DD-r²SCAN": 0.04}, "no_cross_section": "No usable electron–phonon coupling was obtained."}, "hole_capture": {"reaction": "Be_Ga–Zn_Ga(-1) + h⁺ → Be_Ga–Zn_Ga(0)", "centre": "attractive", "energy_released_eV": {"HSE06": 0.41, "DD-r²SCAN": 0.39, "HISS": 0.7, "r²SCAN": -0.46}, "barrier_rests_on_an_extended_curve_in": "HSE06 and DD-r²SCAN", "barrier_on_the_curves_eV": {"HSE06": "0.2 to 0.4, by where the extension begins", "DD-r²SCAN": "0.1 to 0.3, by where the extension begins"}, "no_cross_section": "No usable electron–phonon coupling was obtained."}, "agreement_between_methods": {"the_level_lies": {"in the gap's lower half": "HSE06, DD-r²SCAN and HISS", "outside the gap": "r²SCAN"}, "the_electron's_capture_is": {"not inverted": "HSE06, DD-r²SCAN and HISS"}, "the_hole's_capture_is": {"not inverted": "HSE06, DD-r²SCAN and HISS"}, "range_of_λ_among_the_hybrids_as_percent_of_its_mean": 19}, "atoms_in_HSE06": {"orbital_that_takes_the_carrier": "By Löwdin's projections at x = 0.5 and one k-point, which can make like atoms differ, it has 41% on N1 (mostly p), 26% on N4 (mostly p) and 6% on Ga1 (mostly p), and 3% on the half of the atoms that is furthest from the defect.", "bonds_and_near_distances_that_change_most_Å_from_0_to_-1": ["N1–N4 1.592 → 2.812", "N4–Ga1 2.970 → 1.949", "N1–Zn1 3.022 → 2.298", "N1–Be1 1.701 → 1.812", "N4–Be1 1.747 → 1.832", "Ga1–N8 1.883 → 1.967"], "columns": "atom | place at x = 0, in Å from the defect's middle | move to x = 1, in Å | moments at x = 0 and 1, in μB | Bader charges likewise", "nearest_atoms": ["Be1 | -1.69 0.01 0.01 | -0.05 -0.13 -0.08 | 0.00 0.01 | 1.70 1.72", "Zn1 | 1.69 -0.01 -0.01 | -0.12 -0.08 -0.05 | 0.00 0.06 | 1.09 1.12", "N1 | -0.94 -1.24 -0.86 | 0.56 0.15 0.10 | 0.00 0.60 | -1.26 -1.41", "N2 | -1.70 1.60 -0.70 | -0.01 -0.03 -0.01 | 0.00 0.00 | -1.83 -1.81", "N3 | -1.70 -0.12 1.75 | -0.01 -0.04 -0.02 | 0.00 0.00 | -1.83 -1.80", "N4 | -2.53 -1.25 -0.86 | -0.66 0.21 0.15 | 0.00 0.07 | -1.27 -1.76", "N5 | 1.47 1.76 -0.78 | 0.00 -0.02 0.00 | 0.00 0.03 | -1.66 -1.66", "N6 | 1.48 -0.17 1.92 | -0.01 0.00 -0.01 | 0.00 0.03 | -1.66 -1.66", "N7 | 3.12 -1.12 -0.77 | -0.01 -0.01 -0.01 | 0.00 0.03 | -1.66 -1.66", "Ga1 | -5.09 -0.01 -0.01 | 0.27 -0.15 -0.10 | 0.00 0.01 | 1.61 1.68", "N8 | -6.45 -1.09 -0.75 | 0.00 0.01 0.01 | 0.00 0.01 | -1.67 -1.69"]}, "curves_in_HSE06": {"columns": "x | Q in u½Å | the cell's energy in eV above its own minimum, of Be_Ga–Zn_Ga(0) | of Be_Ga–Zn_Ga(-1). Brackets mark a point that the curve leaves out, as one charge's electrons are changing their state there or before it, and a dash one that wasn't obtained.", "points": ["-0.35 | -1.85 | 2.689 | –", "-0.29 | -1.51 | 1.461 | (4.925)", "-0.21 | -1.09 | 0.614 | (4.053)", "-0.18 | -0.92 | 0.399 | (3.822)", "0.00 | 0.00 | 0.000 | (3.180)", "0.17 | 0.88 | 0.156 | 2.671", "0.33 | 1.75 | 0.432 | 1.941", "0.50 | 2.63 | 0.665 | 1.221", "0.67 | 3.51 | 0.746 | 0.626", "0.83 | 4.39 | 0.652 | 0.187", "1.00 | 5.26 | (0.553) | 0.000", "1.15 | 6.06 | (0.761) | 0.237", "1.23 | 6.49 | (1.131) | 0.640", "1.33 | 6.98 | (1.907) | 1.456", "1.41 | 7.42 | (3.085) | 2.668"]}, "host_crystal": {"primitive_cell_Å": ["3.1839 0.0000 0.0000", "-1.5920 2.7574 0.0000", "0.0000 0.0000 5.1846"], "supercell_matrix": [[3, -1, 1], [-2, -3, 2], [1, -2, -2]], "nearest_image_Å": 12.6, "means_over_directions_in_r²SCAN": {"optical_permittivity": 5.43, "static_permittivity": 9.95, "mean_longitudinal_optical_phonon_meV": 91}, "masses_of_one_band_and_valley_in_HSE06": {"electron": {"density_of_states": 0.2, "harmonic_mean": 0.2}, "hole": {"density_of_states": 1.4, "harmonic_mean": 0.51}}}, "notes_on_the_results": {"notes_with_values_in_HSE06_unless_they_name_another_method": ["Be_Ga–Zn_Ga(0) is never the lowest charge (a negative U), by at least 0.10 eV: +1 and -1 are equal at 0.51 eV from the valence band's edge.", "At the other charge's structure Be_Ga–Zn_Ga(0) has a lower electronic state than the one whose values are given: by 0.31 eV in HSE06 (net spin 2 μB), 0.42 eV in DD-r²SCAN (net spin 2 μB) and 0.63 eV in HISS (net spin 2 μB).", "In HSE06 the relaxation energy of Be_Ga–Zn_Ga(0) is from a calculated point that the curves leave out, where the carrier has partly spread. The extended curve passes above it, at 0.80 eV, since the spreading lowers that point and the extension can overshoot.", "In HSE06 and DD-r²SCAN a curve has a hump between the minima, so the straight line is a poor path, and its barriers, phonon energies and cross-sections may be far off.", "In DD-r²SCAN the relaxation energy of Be_Ga–Zn_Ga(0) is from a calculated point that the curves leave out, where the carrier has partly spread. The extended curve passes above it, at 0.71 eV, since the spreading lowers that point and the extension can overshoot.", "In DD-r²SCAN the carrier changes its orbital on the defect between the minima. The curves keep to one orbital, so barriers beyond that change are less sure.", "In HISS the relaxation energy of Be_Ga–Zn_Ga(-1) is from a calculated point that the curves leave out, where the carrier has partly spread. The extended curve passes above it, at 4.29 eV, since the spreading lowers that point and the extension can overshoot, so the electron's barrier is rough.", "In HISS the curves leave out one or more points at or between the minima, from where the energy or slope breaks from their trend, so barriers beyond that are less sure.", "In HISS an atom moves by over 0.6 Å, so one straight vibration describes the change only roughly.", "In r²SCAN the level lies outside the gap, so one of the two charges would give up its carrier to a band.", "In r²SCAN the two states didn't keep one localised orbital and their own minima along the line, so there are no curves."]}, "run_times": ["HSE06 relaxation and search for lower electronic states in our DFT code, 3 runs (156 atoms): 20 to 45 s each on one H100.", "HSE06 in our DFT code: both charges' relaxations, the points of both curves, and the searches for lower electronic states (156 atoms): 241 s on one H100.", "HSE06 relaxation of the perfect supercell, and band edges in the primitive cell, in our DFT code (156 atoms): 19 s on one H200.", "HSE06 electron–phonon couplings with the band edges in our DFT code (156 atoms): 66 s on one H100.", "DD-r²SCAN in our DFT code: both charges' relaxations, the points of both curves, and the searches for lower electronic states (156 atoms): 245 s on one H100.", "DD-r²SCAN relaxation of the perfect supercell, and band edges in the primitive cell, in our DFT code (156 atoms): 17 s on one H200.", "HISS in our DFT code: both charges' relaxations, the points of both curves, and the searches for lower electronic states (156 atoms): 283 s on one H100.", "HISS relaxation of the perfect supercell, and band edges in the primitive cell, in our DFT code (156 atoms): 28 s on one H200.", "r²SCAN in our DFT code: both charges' relaxations, the points of both curves, and the searches for lower electronic states (156 atoms): 963 s on 32 vCPUs (AMD EPYC 9755).", "r²SCAN relaxation of the perfect supercell, and band edges in the primitive cell, in our DFT code (156 atoms): 12 s on one H200."]}